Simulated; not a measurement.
{"formula": "IrCu5", "space_group": "C2/m", "property": "Mössbauer parameters", "of": {"nucleus": "193Ir"}, "method": {"name": "r²SCAN", "program": "dft", "known_error": "These runs use the DFT code's usual PAW data, as the ground state did."}, "notes": ["The hyperfine field rests on the calculated magnetic order, leaves out its orbital and dipolar parts, which can be as large, and isn't given as a value. It has hardly been tested at this nucleus, and may be several times off.", "Spin–orbit coupling is left out, which can move the gradients at and beside Ir. In our tests it moved some heavy elements' by next to nothing, and Bi's in Bi₂Se₃ by over half.", "The gradients are those of the magnetic state, whose order, uneven filling of the orbitals or slight distortion can give a site a gradient or an asymmetry that the structure's symmetry forbids.", "The remaining notes are on the crystal's structure and ground state.", "The magnetic orders were compared without spin–orbit coupling, which is strong on Ir, and can change which is lowest."], "caution": "The crystal's structure or ground state is in some doubt; see the notes after the results.", "structure": {"cell": {"a": 11.057, "b": 2.59, "c": 5.194, "beta": 103.55}, "sites": [["Ir", "2a", 0, 0, 0], ["Cu", "2c", 0, 0, 0.5], ["Cu", "4i", 0.3309, 0, 0.6616], ["Cu", "4i", 0.3309, 0, 0.171]], "relaxed_in": "r²SCAN", "starting_structure": "a calculated one from the Alexandria database"}, "values": {"sites": {"Ir": {"isomer_shift_mm_per_s": 0.39, "quadrupole_splitting_mm_per_s": 0.78, "Vzz_1e21_V_per_m2": 4.96, "asymmetry": 0.39, "Vzz_axis": "at 39° to its shortest bond (to Cu)", "contact_hyperfine_field_T": null}}}, "ground_state": {"method": "r²SCAN", "program": "dft", "energy_above_hull_meV_per_atom": 51, "magnetic_order": "ferromagnetic", "kind_of_order_is_decided_in_this_method": false}, "notes_on_the_results": {"notes": ["The parameters are for atoms at rest. Velocities are for the γ ray of 73 keV. The splitting has the sign of eQVzz, for the ground level's tabulated quadrupole moment Q of +751 mb (Stone, IAEA, INDC(NDS)-0833, 2021).", "At Ir, a coarser mesh of k-points changes the quadrupole splitting by 0.05 mm/s.", "At Ir the calculation gives a contact hyperfine field of −9.6 T, counted as positive along the crystal's net spin moment.", "By Löwdin's projections in the DFT code, Ir's d orbitals hold 8.22 electrons, and dxy + dx²−y² − (dxz + dyz)/2 − dz² is −0.13, with z along the axis of Vzz. These counts move charge from anions to cations, so they compare only between sites with like neighbours, and to about 0.03 electron. A positive imbalance makes Vzz more positive, but uneven p orbitals, which aren't counted, often outweigh it.", "The isomer shift is against Ir metal, from the density at the nucleus by a straight line that is fitted to the measured shifts of 7 sites. So few sites make the known error itself unsure, and five of them are complex ions, which we calculated in salts of our own choice.", "The remaining notes are on the crystal's structure and ground state.", "The magnetic order is undecided, since the lowest states are too close to rank with confidence. DFT often gives a metal weak moments that the real one lacks, so this one's may not be real.", "Spin–orbit coupling takes the ground state's largest spin moment from 0.36 to 0.21 μB."]}, "run_times": {"this_property": ["r²SCAN single point with electric field gradients (6 atoms, 5,616 k-points, spin-polarised): 68 s on 16 vCPUs (Intel Xeon).", "r²SCAN single point with electric field gradients on a coarser k-mesh as a check (6 atoms, 2,916 k-points, spin-polarised): 1.9 min on 16 vCPUs (Intel Xeon).", "r²SCAN single point (6 atoms, 1,280 k-points, spin-polarised): 41 s on 16 vCPUs (AMD EPYC).", "Together these used 60 vCPU-minutes."]}}